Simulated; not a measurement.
{"formula": "MnTcCl6", "space_group": "C2", "property": "orbital make-up of the electronic states", "method": {"name": "r²SCAN+U+rVV10 (U = 1.7 eV on Mn), with Löwdin's projections of the states", "program": "our DFT code", "known_error": "In our tests on eleven compounds of Cr to Ni, VASP's U, which acts on other orbitals than our DFT code's, gave the d states 1 to 9 points more of the valence edge, in one made the lowest empty state another band's, and moved the d states' centre up by up to 0.4 eV and the anion's p down by up to 0.6 in the five where those were compared, while another choice of orbitals often changes a share by 10 to 60% of itself."}, "notes": ["Our DFT code projects the states on free atoms' orbitals, made orthogonal by Löwdin's method, and our own script averages over energy, so counts and shares are approximate.", "A shell's centre is the mean energy of the middle 80% of its filled states, over all its element's atoms, and its marks are the means around their 10% and 90% points. Its count includes its share of the bonds, so a formally empty shell has one too.", "Energies are from the valence-band top, and states are counted down to −12 eV, or −17 for Cl 3p. A shell may have gaps between its marks, so its centre is a mean and needn't be a level. Weight in a distant band can pull a mark far out, and the centre too.", "The U lowers the filled states of the shell that it acts on and raises the empty ones, so these figures depend on its size.", "The shares of the highest filled and the lowest empty state are means over any states that are degenerate with them. Those within 0.3 eV can differ, since a flatter band nearby can outweigh that state.", "The rest of the states lies in shells that aren't named, such as most elements' outer s, or in no orbital, as between the atoms. Most metals' empty p shells aren't projected on, so their neighbours' counts and shares take in part of that weight.", "The remaining notes are on the crystal's structure and ground state.", "r²SCAN+U+rVV10 can choose the wrong magnetic order, or give one to a crystal that really has none."], "caution": "The crystal's structure or ground state is in some doubt; see the notes after the results.", "values": {"filled_shells": {"Mn 3d": {"electrons_per_atom": 5.2, "centre_eV": -2.65, "lower_mark_eV": -4.2, "upper_mark_eV": -0.4}, "Tc 4d": {"electrons_per_atom": 5.1, "centre_eV": -3.0, "lower_mark_eV": -4.6, "upper_mark_eV": -0.4}, "Cl 3p": {"electrons_per_atom": 5.4, "centre_eV": -2.5, "lower_mark_eV": -4.4, "upper_mark_eV": -0.8}}, "shares_within_0.3_eV_of_the_valence_band_top_percent": {"Cl 3p": 63, "Mn 3d": 26, "Tc 4d": 10, "the rest": 1}, "shares_within_0.3_eV_of_the_conduction_band_bottom_percent": {"Tc 4d": 78, "Cl 3p": 19, "the rest": 3}, "shares_of_the_highest_filled_state_percent": {"Cl 3p": 65, "Mn 3d": 30, "Tc 4d": 4, "the rest": 1}, "shares_of_the_lowest_empty_state_percent": {"Tc 4d": 81, "Cl 3p": 14, "the rest": 5}}, "structure": {"cell": {"a": 6.216, "b": 10.744, "c": 6.134, "beta": 109.64}, "sites": [["Mn", "2a", 0, 0, 0], ["Tc", "2a", 0, 0.6674, 0], ["Cl", "4c", 0.2266, 0.8244, 0.2406], ["Cl", "4c", 0.2387, 0.514, 0.2384], ["Cl", "4c", 0.2337, 0.6641, 0.7659]], "relaxed_in": "r²SCAN+U+rVV10 (U = 1.7 eV on Mn)", "starting_structure": "a guess, made by putting other elements into another crystal's structure, and relaxing or resizing it with learned potentials"}, "ground_state": {"method": "r²SCAN+U+rVV10", "program": "our DFT code", "energy_above_hull_meV_per_atom": 0, "magnetic_order": "antiferromagnetic"}, "notes_on_the_results": {"notes": ["The remaining notes are on the crystal's structure and ground state.", "The crystal has moments on Tc, which has no U, and in our tests on such compounds the gap in r²SCAN+U+rVV10 was typically a third of HSE06's."]}, "run_times": {"this_property": ["Our DFT code, r²SCAN+U+rVV10 single point with density of states (16 atoms, 75 k-points, 605-point k-mesh for the density of states, spin-polarised): 59 s on 16 vCPUs (AMD EPYC)."]}}